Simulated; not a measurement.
{"formula": "Ba5As3", "space_group": "P6_3/mcm", "property": "surface energy and band edges", "of": {"face": "(1 0 -1 1)", "terminations": ["BaAs, with Ba at 0.46 Å beneath it as cut", "Ba, with As at 0.14 Å beneath it as cut"]}, "method": {"name": "r²SCAN+rVV10 on a slab, with HSE06 for the band edges that are marked so", "program": "dft", "known_error": "Magnets with a gap are untested, and on ten faces of other crystals ionisation energies were on average 0.8 eV too low in r²SCAN and 0.4 eV off in HSE06, and up to 1.7 and 1.1 too low."}, "notes": ["The slab was started in the crystal's magnetic order, and no other was tried at the face.", "The band edges given are the crystal's own.", "The surface stress is rough: in our test on one face of a metal, it went from 0.8 to 1.9 N/m with the mesh and the thickness.", "The slab's two sides differ, so its energy and stress are their means, and any pair of numbers is in the order of the terminations.", "The slab's atoms weren't shaken in DFT, so any distortion that orders the orbitals at the face may have been missed. In our tests with a U on six faces whose ions have a choice of orbitals, shaking lowered two surface energies, by 12 and 23%.", "The slab is bare and stoichiometric. A learned potential (PET-OMat) chose its cut and starting positions, from which r²SCAN+rVV10 relaxed it, with its middle held. A reconstruction may have been missed.", "The remaining notes are on the crystal's structure and ground state.", "r²SCAN+rVV10 can choose the wrong magnetic order, or give one to a crystal that really has none."], "caution": "Some of these results are doubtful; see the notes after them.", "structure": {"cell": {"a": 9.472, "c": 7.598}, "sites": [["Ba", "4d", "1/3", "2/3", 0], ["Ba", "6g", 0.2574, 0, 0.25], ["As", "6g", 0.6079, 0, 0.25]], "relaxed_in": "r²SCAN+rVV10", "starting_structure": "a calculated one from the Materials Project", "slab": {"atoms": 48, "thickness_A": 16.7, "surface_cell": {"a": 9.47, "b": 12.14, "gamma": 67.0}}}, "values": {"mean_surface_energy_J_per_m2": 0.64, "ionisation_energy_eV": [2.76, 2.65], "electron_affinity_eV": [2.54, 2.44], "ionisation_energy_hse06_eV": [2.74, 2.67], "electron_affinity_hse06_eV": [2.4, 2.34], "work_function_eV": [2.46, 2.36], "mean_tensile_surface_stress_averaged_over_directions_N_per_m": 0.0, "outer_atoms_move_out_from_slab_middle_A": [{"As": -0.23, "Ba": -0.3}, {"Ba": 0.54}]}, "ground_state": {"method": "r²SCAN+rVV10", "program": "dft", "energy_above_hull_meV_per_atom": 0, "magnetic_order": "ferromagnetic", "kind_of_order_is_decided_in_this_method": false}, "notes_on_the_results": {"notes": ["Relaxing moves Ba atoms by up to 1.6 Å, so the values are of a face that has rearranged, and may no longer end as it was cut.", "The slab has no gap. That may be because its faces have states of their own or charge passes between them, but also because its d or f electrons have filled other orbitals than in the crystal, so all its values are doubtful.", "HSE06 was run on a mesh that is coarse for a slab with no gap, so its band edges are less sure.", "The cut breaks 11.3 Ba–As (3.27 to 3.48 Å) bonds per nm², besides 5.7 Ba–As (4.01 Å) contacts, for the two new faces together.", "Another cut of this face gives 0.64 J/m².", "The remaining notes are on the crystal's structure and ground state.", "The magnetic order is undecided, since a rougher run with opposed spins, which are slight within the atomic spheres, ended near or below parallel spins and wasn't followed up.", "In r²SCAN+rVV10, a gap as narrow as this crystal's is often half the real one, or less."]}, "run_times": {"this_property": ["The learned potential PET-OMat, first guess at the structure, which DFT may not use (16 atoms): 9 s on 4 vCPUs (AMD EPYC).", "The learned potential PET-OMat, screening and relaxations of candidate slabs, 4 runs (at most 96 atoms): from 75 s (1 face) to 7.0 min (12 faces) on 16 vCPUs, summing to 12 min.", "r²SCAN+rVV10 single point, 20 runs (spin-polarised): from 21 s (16 atoms, 63 k-points) to 4.2 min (48 atoms, 30 k-points, cell with vacuum) on 16 vCPUs (AMD EPYC), summing to 33 min.", "r²SCAN+rVV10 single point (16 atoms, 45 k-points, spin-polarised): 29 s on 4 vCPUs (AMD EPYC).", "r²SCAN+rVV10 single point, 4 runs (spin-polarised, cell with vacuum): from 4.0 min (96 atoms, 24 k-points) to 7.5 min (80 atoms, 32 k-points) on 32 vCPUs (AMD EPYC), summing to 20 min.", "r²SCAN+rVV10 relaxation in a fixed cell, 11 runs (spin-polarised, cell with vacuum): from 39 s (32 atoms, 16 k-points, 2 steps) to 8.0 min (80 atoms, 6 k-points, 5 steps) on 16 vCPUs (AMD EPYC), summing to 32 min.", "r²SCAN+rVV10 relaxation in a fixed cell (80 atoms, 15 k-points, spin-polarised, cell with vacuum, 4 steps): 6.2 min on 32 vCPUs (AMD EPYC).", "HSE06 single point with band energies, 2 runs (16 atoms, 3×3×3 k-mesh, spin-polarised): 94 s (bands at 3 k-points) and 1.8 min (bands at 4 k-points) on 16 vCPUs (AMD EPYC).", "r²SCAN+rVV10 single point with band energies, 2 runs (16 atoms, bands at 1 k-point, spin-polarised): 24 s (3×3×3 k-mesh) and 32 s (36 k-points) on 4 vCPUs (AMD EPYC).", "HSE06 single point, unfinished (32 atoms, 9 k-points, spin-polarised, cell with vacuum): 5.0 h on 16 vCPUs (AMD EPYC).", "HSE06 single point, 2 runs (32 atoms, 6 k-points, spin-polarised, cell with vacuum): 34 to 43 min each on 32 vCPUs (AMD EPYC).", "Together these used 156 vCPU-hours.", "These runs were for 6 cuts of its faces together."]}}